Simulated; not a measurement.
{"formula": "Ba2SrPt", "space_group": "Pnna", "property": "surface energy and work function", "of": {"face": "(0 1 0)", "termination": "half a plane of Sr, with Ba at 0.16 Å beneath it as cut"}, "method": {"name": "r²SCAN on a slab", "program": "dft", "known_error": "In our r²SCAN tests, work functions were 0.2 eV too low on average and up to 0.7 (37 faces of 16 crystals), and five elements' mean surface energies within 21% of measurement; compounds' are untested."}, "notes": ["The surface stress is rough: in our test on one face of a metal, it went from 0.8 to 1.9 N/m with the mesh and the thickness.", "The cut leaves half of one plane on each side, and a face that ends in a whole plane can have very different values.", "The cut breaks 1.9 Sr–Pt (3.04 Å) bonds per nm², for the two new faces together.", "The slab is bare and stoichiometric. A learned potential (PET-OMat) chose its cut and starting positions, from which r²SCAN relaxed it. A reconstruction may have been missed, and no other thickness was tried.", "The values leave out spin–orbit coupling."], "values": {"surface_energy_J_per_m2": 0.41, "work_function_eV": 2.34, "tensile_surface_stress_averaged_over_directions_N_per_m": 0.1, "outer_atoms_move_out_from_slab_middle_A": {"Sr": -0.21}}, "structure": {"cell": {"a": 7.919, "b": 7.402, "c": 13.252}, "sites": [["Ba", "8e", 0.0765, 0.229, 0.0789], ["Sr", "4d", 0.6053, 0.25, 0.25], ["Pt", "4c", 0.25, 0, 0.9096]], "relaxed_in": "r²SCAN", "starting_structure": "a calculated one from the Alexandria database", "slab": {"atoms": 32, "thickness_A": 14.8, "surface_cell": {"a": 7.92, "b": 13.25, "gamma": 90.0}}}, "ground_state": {"method": "r²SCAN", "program": "dft", "energy_above_hull_meV_per_atom": 0, "magnetic_order": "none"}, "notes_on_the_results": {"notes": ["Another cut of this face gives 0.42 J/m², as the mean of its two sides."]}, "run_times": {"this_property": ["The learned potential PET-OMat, first guess at the structure, which DFT may not use (16 atoms): 13 s on 4 vCPUs (AMD EPYC).", "The learned potential PET-OMat, screening and relaxations of candidate slabs, 3 runs (at most 112 atoms): from 35 s (1 face) to 4.8 min (14 faces) on 16 vCPUs, summing to 6.1 min.", "r²SCAN relaxation in a fixed cell, 6 runs (cell with vacuum): from 64 s (16 atoms, 25 k-points, 5 steps) to 3.0 min (32 atoms, 15 k-points, 5 steps) on 16 vCPUs (Intel Xeon), summing to 14 min.", "r²SCAN single point, 10 runs: from 41 s (16 atoms, 56 k-points, cell with vacuum) to 3.2 min (32 atoms, 35 k-points, cell with vacuum) on 16 vCPUs (Intel Xeon), summing to 19 min.", "Together these used 11 vCPU-hours.", "These runs were for 6 cuts of its faces together."]}}